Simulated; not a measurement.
{"formula": "NaBiO3", "space_group": "R-3", "property": "orbital make-up of the electronic states", "method": {"name": "r²SCAN, with Löwdin's projections of the states", "program": "our DFT code", "known_error": "In our tests on 61 crystals, our DFT code and VASP agreed within 0.05 eV on a centre and 1 point on a share nine times in ten, but another choice of orbitals often changes a share by 10 to 60% of itself, and typically moves a centre by 0.1 eV, or by 0.3 for an early metal's d and 0.7 for a metal's p."}, "notes": ["Our DFT code projects the states on free atoms' orbitals, made orthogonal by Löwdin's method, and our own script averages over energy, so counts and shares are approximate.", "A shell's centre is the mean energy of the middle 80% of its filled states, over all its element's atoms, and its marks are the means around their 10% and 90% points. Its count includes its share of the bonds, so a formally empty shell has one too.", "What a shell has below the lowest energy that is counted, as in the 2s bands of N, O and F, is left out, so its count can be short.", "Energies are from the valence-band top, and states are counted down to −12 eV, or −17 for Bi 6s. A shell may have gaps between its marks, so its centre is a mean and needn't be a level. Weight in a distant band can pull a mark far out, and the centre too.", "The shares of the highest filled and the lowest empty state are means over any states that are degenerate with them. Those within 0.3 eV can differ, since a flatter band nearby can outweigh that state.", "The rest of the states lies in shells that aren't named, such as most elements' outer s, or in no orbital, as between the atoms. Most metals' empty p shells aren't projected on, so their neighbours' counts and shares take in part of that weight.", "These states are calculated without spin–orbit coupling, which would split Bi 6p.", "The remaining notes are on the crystal's structure and ground state.", "The gap in r²SCAN is typically 20 to 30% too narrow, by our tests."], "structure": {"cell": {"a": 5.586, "c": 15.893}, "sites": [["Na", "6c", 0, 0, 0.1388], ["Bi", "6c", 0, 0, 0.3433], ["O", "18f", 0.0169, 0.3869, 0.9254]], "relaxed_in": "r²SCAN", "starting_structure": "a measured one from the Crystallography Open Database"}, "values": {"filled_shells": {"Bi 6s": {"electrons_per_atom": 1.0, "centre_eV": -8.06, "lower_mark_eV": -9.2, "upper_mark_eV": -6.9}, "Bi 6p": {"electrons_per_atom": 1.1, "centre_eV": -3.17, "lower_mark_eV": -4.0, "upper_mark_eV": -1.9}, "O 2p": {"electrons_per_atom": 5.0, "centre_eV": -1.26, "lower_mark_eV": -4.1, "upper_mark_eV": -0.1}}, "shares_within_0.3_eV_of_the_valence_band_top_percent": {"O 2p": 98, "the rest": 2}, "shares_within_0.3_eV_of_the_conduction_band_bottom_percent": {"O 2p": 49, "Bi 6s": 20, "the rest": 30}, "shares_of_the_highest_filled_state_percent": {"O 2p": 98, "the rest": 2}, "shares_of_the_lowest_empty_state_percent": {"O 2p": 45, "Bi 6s": 19, "the rest": 35}}, "ground_state": {"method": "r²SCAN", "program": "our DFT code", "energy_above_hull_meV_per_atom": 0, "magnetic_order": "none"}, "run_times": {"this_property": ["Our DFT code, r²SCAN single point with density of states (10 atoms, 6×6×6 k-mesh, 12×12×12 k-mesh for the density of states): 11 s on 16 vCPUs (AMD EPYC)."]}}